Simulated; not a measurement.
{"formula": "BaGa2UCl8", "space_group": "Pmmm", "property": "refractive index and optical absorption", "method": {"name": "r²SCAN+rVV10 by independent particles, moved to HSE06's gap, without excitons, local fields, phonons or spin–orbit coupling", "program": "dft", "known_error": "We have no test on magnets, and in our tests on 54 other crystals with direct gaps over 1.2 eV, it missed the refractive index measured below the gap by 3% on average."}, "notes": ["Spin–orbit coupling, which is left out, splits a partly filled f shell, and may change the gap and this spectrum markedly.", "The onsets share the error of HSE06's gap. We have no test on such magnets, and in our tests on four magnetic dioxides of actinides HSE06 missed the measured gap by 0.3 eV on average.", "The remaining notes are on the crystal's structure and ground state.", "A partly filled 5f shell has several states in r²SCAN, and a calculation can end in one that is up to 0.1 eV per atom above the lowest, with another gap and another ranking of the magnetic orders. In our tests against measurement, r²SCAN bound uranium's fluorides and chlorides too strongly, by 0.06 to 0.24 eV per atom, and most at its highest valences.", "The ground state's moments on uranium are the spins alone, without the orbital moments that spin–orbit coupling brings. The real moments on uranium, and their order, may be quite different, or they may vanish.", "r²SCAN puts the filled 5f levels of uranium too high and the empty ones too low, so the real gap may be much wider than r²SCAN's, as it was by 1.5 to 2 eV in our tests of three dioxides.", "With spin–orbit coupling a gap in r²SCAN+rVV10 is usually too narrow, so it needn't be nearer the real one than the gap without.", "r²SCAN+rVV10 can choose the wrong magnetic order, or give one to a crystal that really has none."], "caution": "Some of these results are doubtful; see the notes after them.", "structure": {"cell": {"a": 4.901, "b": 7.141, "c": 9.637}, "sites": [["Ba", "1a", 0, 0, 0], ["Ga", "2t", 0.5, 0.5, 0.2407], ["U", "1c", 0, 0, 0.5], ["Cl", "2o", 0.5, 0.2606, 0], ["Cl", "2p", 0.5, 0.2131, 0.5], ["Cl", "4u", 0, 0.2351, 0.2804]], "relaxed_in": "r²SCAN+rVV10", "starting_structure": "a calculated one from the Alexandria database"}, "values": {"refractive_index_at_long_wavelengths": 1.96, "electronic_permittivity": 3.83, "refractive_index_at_589_nm": 2.09, "refractive_index_at_589_nm_by_polarisation": {"along a": 2.13, "along b": 2.09, "along c": 2.05}, "birefringence_at_long_wavelengths": 0.03, "birefringence_at_589_nm": 0.084, "abbe_number": null, "onset_of_direct_absorption_at_1_per_μm_eV": 2.18, "onset_above_band_gap_eV": 0.1, "onset_of_direct_absorption_at_10_per_μm_eV": 4.82, "direct_absorption_at_589_nm_per_μm": 0.34, "efficiency_of_an_ideal_solar_cell_0.5_μm_thick_by_direct_absorption_percent": 16.6}, "ground_state": {"method": "r²SCAN+rVV10", "program": "dft", "energy_above_hull_meV_per_atom": 132, "magnetic_order": "ferromagnetic", "kind_of_order_is_decided_in_this_method": false}, "notes_on_the_results": {"notes": ["Every transition is moved up by 1.35 eV, which makes the least direct gap 2.07 eV, as in HSE06. That is also its band gap.", "The transition across r²SCAN+rVV10's least direct gap, at Γ, is forbidden or nearly so: its Kane energy 2|p|²/m is under 0.01 eV. No transition at that point up to 3.0 eV higher has a mean Kane energy of 1 eV.", "Some polarisation reaches 1 per μm at 2.11 eV, and each has done so by 2.50 eV. But they don't all reach it at once until 2.78 eV. By axis, it is first reached at 2.11 eV along a, 2.23 eV along b and 2.50 eV along c.", "Up to 9 eV, the mean ε₂, smoothed by 0.1 eV, has peaks of 0.81 at 3.9 eV, 4.8 at 7.0 eV and 4.7 at 7.8 eV.", "Light of 589 nm lies above the direct gap, so the index there is the real part of a complex one, which we haven't tested and which can change fast with the wavelength. The mean index rises by 0.0700 from 656 to 486 nm, for an Abbe number of 15.6, which doesn't count, since the crystal absorbs at or near those wavelengths.", "Sunlight (AM1.5G) offers 13.0 mA/cm² above the band gap of 2.07 eV, of which a film 500 nm thick on a mirror, with no reflection at its front, absorbs 10.2. With only the radiative loss of a perfect absorber with that gap, a film's efficiency would be 16.6%. That is as uncertain as the absorption near the edge.", "The shift exceeds the gap that it corrects, so the strength of the absorption near the edge is uncertain. Where that absorption is strong, the index is uncertain too, even at long wavelengths. In a magnet one shift for all transitions is crude, and those within an ion's own shell, which colour many such crystals, are missing. With uranium, spin–orbit coupling could lower the edge by anything from almost nothing to about 1.2 eV, and no value from this spectrum is corrected for that. If p, d or f levels of uranium form a band edge, spin–orbit coupling mixes them, which can brighten a weak or forbidden transition, though not one that parity forbids, and can shrink the spread between polarisations. r²SCAN+rVV10 misplaces the f levels of uranium, so the transitions from or to them are unreliable.", "The remaining notes are on the crystal's structure and ground state.", "The crystal's relaxation moved far from the starting structure.", "The crystal's relaxation began in space group P2/m with 12 atoms in the primitive cell, and ended within 0.03 Å of the higher symmetry of space group Pmmm.", "The crystal's strongest bonds, judged by their lengths, formed layers before its relaxation, and now form a three-dimensional network.", "The magnetic order is undecided, since the lowest states are too close to rank with confidence.", "The gap depends on the order: in r²SCAN+rVV10 and on the same k-points, another state, with opposed spins and no net moment, has a gap that is 0.06 eV wider."]}, "run_times": {"this_property": ["HSE06 single point with band energies, 2 runs (12 atoms, 24 k-points, bands at 5 k-points, spin-polarised): 3.7 to 4.6 min each on 16 vCPUs (Intel Xeon).", "PBEsol+U single point, 2 runs (12 atoms, 12 k-points, spin-polarised): 15 to 20 s each on 4 vCPUs (Intel Xeon).", "PBEsol+U search for the lowest filling of the orbitals (12 atoms, 12 k-points, spin-polarised, light settings): 67 s on 4 vCPUs (Intel Xeon).", "r²SCAN+rVV10 single point with independent-particle optics, 2 runs (12 atoms, 120 k-points, spin-polarised): 1.9 min (1 k-point for the optics, 36 empty bands) and 16 min (78 empty bands, k·p interpolation between the k-points) on 16 vCPUs (Intel Xeon).", "Together these used 7.2 vCPU-hours."]}}